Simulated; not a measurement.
{"formula": "AgMn2InS4", "space_group": "I-42m", "property": "lattice thermal conductivity", "of": {"temperature_K": 300}, "method": {"name": "the phonons' Boltzmann equation with three-phonon, four-phonon and isotope scattering but none by spins, and wave-like tunnelling between branches, on forces from r²SCAN", "program": "The DFT code, phono3py 4.13 and FourPhonon 1.3, with our own scripts for the force constants", "known_error": "In our test of r²SCAN near 300 K on 44 crystals that are bonded in three dimensions, it lay typically 13% above single crystals' measured values and 50% above polycrystals', and one in ten was off by a factor of 2. None of those was a metal or a magnet, or held hydrogen."}, "notes": ["The crystal is taken as perfectly ordered, and any mixing of its elements on one kind of site, as in a solid solution, would usually lower the conductivity, and greatly if their masses differ widely.", "The conductivity is a mean over directions, for the perfect lattice as it is at 0 K, whether or not that survives to this temperature.", "The force constants were fitted to the forces in 140 randomly displaced supercells, with Born charges found by perturbation theory with PBEsol+U, on the crystal as relaxed in that, with a U of 3.9 eV on Mn.", "The forces are those of the antiferromagnetic state that was calculated, at 0 K. Heat that the spins carry is left out, and so is their scattering of phonons. That scattering would lower the lattice's part, above all where the spins are disordered. In our test at 300 K, MnF₂, MnO and MnTe, and NiO and Fe₂O₃ with a U, came out at 0.7 to 1.4 times their measured conductivities, but Cr₂O₃ at 3.4 times.", "The strongest bonds set the cubic forces' share, which says little of a loosely held atom.", "The carriers' medians are weighted by the heat that each mode carries, and that of the free path needn't be the product of the other two. These medians follow whichever modes still carry the heat, so more scattering can raise them.", "Branches are counted from the lowest at each wavevector.", "The phonons' mesh has 1,210 wavevectors, and a listed mode's share of the heat is that of all its equivalent wavevectors together. The modes nearest Γ also stand for the longer waves that the mesh misses, so their shares, and those of the lowest frequencies, depend on the mesh. The four-phonon rates are sampled at random, so the lifetime and share of a mode that is scattered mostly that way can be far off.", "Tunnelling between branches is in the conductivity, and is left out of the shares of the heat and of the medians.", "The heat capacity and the diffusivity too are the vibrations' alone.", "Wavevectors q are in the reciprocal axes of the conventional cell.", "The remaining notes are on the crystal's structure and ground state.", "r²SCAN can choose the wrong magnetic order, or give one to a crystal that really has none."], "caution": "The crystal's structure or ground state is in some doubt; see the notes after the results.", "values": {"conductivity_W_per_m_K": 2.3, "conductivity_by_axis_W_per_m_K": {"a": 2.4, "b": 2.4, "c": 2.2}, "isotopically_pure_conductivity_W_per_m_K": 2.3, "conductivity_in_100_nm_grains_W_per_m_K": 1.6, "conductivity_by_axis_within_one_100_nm_grain_W_per_m_K": {"a": 1.6, "b": 1.6, "c": 1.4}, "frequency_below_which_heat_is_carried_in_100_nm_grains_cm-1": {"50%": 46, "90%": 126}, "percent_of_heat_by_the_lowest_three_branches_in_100_nm_grains": 51, "lattice_thermal_diffusivity_mm2_per_s": 1.4, "isochoric_heat_capacity_MJ_per_m3_K": 1.66, "heat_carriers": {"median_free_path_nm": 33, "median_speed_km_per_s": 1.7, "median_lifetime_ps": 18, "percent_of_heat_capacity_that_carries_half_the_heat": 0.88}, "frequency_below_which_heat_is_carried_cm-1": {"50%": 31, "90%": 109}, "percent_of_heat_by_frequency_cm-1": {"0 to 20": 25, "20 to 40": 37, "40 to 60": 7, "60 to 80": 10, "80 to 100": 9, "100 to 120": 5, "120 to 140": 3, "over 140": 5}, "percent_of_heat_by_branch": {"1": 29, "2": 25, "3": 12, "4": 2, "5": 2, "6": 5, "7 to 24": 25}, "modes_that_carry_the_most_heat": [{"branch": 1, "at": "q = (1/11, 0, 0)", "equivalent_wavevectors": 4, "frequency_cm-1": 11, "speed_km_per_s": 2.0, "lifetime_ps": 190, "percent_of_heat": 4.5}, {"branch": 2, "at": "q = (1/11, 0, 0)", "equivalent_wavevectors": 4, "frequency_cm-1": 12, "speed_km_per_s": 2.2, "lifetime_ps": 130, "percent_of_heat": 3.7}, {"branch": 3, "at": "q = (1/11, 0, 0)", "equivalent_wavevectors": 4, "frequency_cm-1": 22, "speed_km_per_s": 4.0, "lifetime_ps": 34, "percent_of_heat": 3.2}, {"branch": 1, "at": "q = (1/11, 0, 1/5)", "equivalent_wavevectors": 8, "frequency_cm-1": 12, "speed_km_per_s": 1.5, "lifetime_ps": 130, "percent_of_heat": 3.1}, {"branch": 3, "at": "q = (0, 0, 1/5)", "equivalent_wavevectors": 2, "frequency_cm-1": 25, "speed_km_per_s": 4.0, "lifetime_ps": 54, "percent_of_heat": 3.0}, {"branch": 2, "at": "q = (1/11, 0, 1/5)", "equivalent_wavevectors": 8, "frequency_cm-1": 20, "speed_km_per_s": 2.2, "lifetime_ps": 56, "percent_of_heat": 2.9}, {"branch": 3, "at": "q = (1/11, 0, 1/5)", "equivalent_wavevectors": 8, "frequency_cm-1": 34, "speed_km_per_s": 3.7, "lifetime_ps": 18, "percent_of_heat": 2.7}, {"branch": 2, "at": "q = (1/11, 1/11, 0)", "equivalent_wavevectors": 4, "frequency_cm-1": 19, "speed_km_per_s": 2.4, "lifetime_ps": 82, "percent_of_heat": 2.4}], "heat_capacity_weighted_anharmonic_linewidth_percent_of_frequency": 1.9, "cubic_forces_at_classical_thermal_displacements_percent_of_harmonic": 24, "four_phonon_percent_of_heat_carrying_phonons_scattering": 31, "tunnelling_percent_of_conductivity": 5}, "structure": {"cell": {"a": 5.713, "c": 11.222}, "sites": [["Ag", "2a", 0, 0, 0], ["Mn", "4d", 0, 0.5, 0.25], ["In", "2b", 0, 0, 0.5], ["S", "8i", 0.2442, 0.2442, 0.367]], "relaxed_in": "r²SCAN", "starting_structure": "a calculated one from the Alexandria database"}, "ground_state": {"method": "r²SCAN", "program": "dft", "energy_above_hull_meV_per_atom": 3, "magnetic_order": "antiferromagnetic"}, "notes_on_the_results": {"notes": ["The conductivity would be 56% higher without four-phonon scattering, and unchanged in the relaxation-time approximation.", "Our own correction for the longest sound waves, which phono3py's mesh samples poorly, gives 12% of the conductivity.", "The grains' walls are taken to scatter every phonon. The conductivity in grains includes 0.11 W/(m K) of tunnelling, which was calculated again with the walls' scattering added to the modes' widths. The values by axis within one grain include tunnelling.", "Tunnelling isn't calculated again for the mean values without four-phonon scattering and with one isotope of each element, but is held at 0.11 W/(m K).", "By the fitted force constants, the lowest optical mode at Γ is 51 cm⁻¹, moving the atoms mostly perpendicular to c, with 56% of its kinetic energy on Ag, 26% on Mn and 17% on S; and the lowest mode of the waves that double the cell, at q = (1/2, 1/2, 0), is 37 cm⁻¹, moving the atoms mostly perpendicular to c, with 67% of its kinetic energy on Ag, 19% on In and 14% on S. Under 40 cm⁻¹ the fit can be off by tens of cm⁻¹, and can hide a weak instability. A mode can be low because its atoms are heavy, so these shares needn't show which atom is held most loosely.", "A separate calculation of its harmonic spectrum, by frozen waves, found no imaginary mode at its own wavevectors.", "The remaining notes are on the crystal's structure and ground state.", "Without a U, the gap in r²SCAN of a compound with moments on an open d shell can be several times too narrow."]}, "run_times": {"this_property": ["Drawing of randomly displaced supercells: 1 s on 4 vCPUs (AMD EPYC).", "r²SCAN single point, 130 runs (spin-polarised): from 6 s (24 atoms, 12 k-points) to 41 s (32 atoms, 9 k-points) on 16 vCPUs, summing to 35 min.", "r²SCAN single point, 14 runs (24 atoms, 9 k-points, spin-polarised): 15 to 43 s each on 4 vCPUs (AMD EPYC), summing to 6.1 min.", "PBEsol+U single point, 2 runs (8 atoms, spin-polarised): 12 s (75 k-points) and 26 s (200 k-points) on 4 vCPUs (AMD EPYC).", "PBEsol+U relaxation (8 atoms, 75 k-points, spin-polarised, 4 steps): 15 s on 4 vCPUs (AMD EPYC).", "PBEsol+U single point with band energies, 2 runs (8 atoms, 200 k-points, spin-polarised): 14 s (bands at 3 k-points) and 37 s (bands at 49 k-points) on 4 vCPUs (AMD EPYC).", "PBEsol+U DFPT permittivity and Born charges with their ground state (8 atoms, 147 k-points, further k-points of its own for the field's response, spin-polarised): 41 s on 16 vCPUs (Intel Xeon).", "phono3py and FourPhonon, phonon Boltzmann transport with three-phonon scattering and randomly sampled four-phonon processes, after a fit of force constants to given forces (8 atoms, 1,210 three-phonon q-points): 5.4 min on 16 vCPUs (AMD EPYC).", "Together these used 12 vCPU-hours."]}}